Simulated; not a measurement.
{"material": "Pm-3m YZn(100) on P6₃/mmc Ru(10-11)", "family": "joints between two conductors", "design": {"substrate": "Ru", "film": "YZn", "fit": 1}, "method": "One abrupt interface between two stoichiometric slabs in vacuum, at 0 K, with the film strained to the substrate. Indices are on the axes of each space group's standard setting. Each crystal was relaxed beforehand in r²SCAN+rVV10 in VASP. The learned potential PET-MAD ranked its faces and endings, and with D3 chose the arrangement, and but for magnetic metals and some other magnets set the film's thinning and inner displacements and each slab's far face, which DFT holds as they are. r²SCAN+rVV10 in our DFT code (PAW, 480 eV, dipole correction) relaxed up to 6 Å on each side of the interface, and the same atoms of each slab alone, for up to three pairs of endings. The values are those of the pair with the highest work of separation less the cost of its two cuts, which is the potential's less what the bare slabs gain in DFT.", "check_against_measurements": {"summary": "The works were compared with published values for 30 pairs. The 6 pairs of solid elements, whose values rest on estimated surface energies, were 0.27 J/m² off (root mean square), but the 24 of a metal on a carbide, nitride or boride, mostly measured as liquid drops and then raised by 28% (the median by which the solid metals' calculated surface energies exceed their liquids' measured surface tensions), were 1.3 J/m² too high on average, and their differences hardly beat predicting none (1.15 against 1.26 J/m²). The work functions of 41 faces, nearly all of elements, were 0.31 eV off, and 0.11 eV too low on average. Works between other compounds, and the distance, are unchecked. About a fifth of the library was added after this comparison: most of its magnets, ordered alloys and semimetals, every crystal of over 24 atoms, and those with Pr, Nd or a noble gas.", "properties": {"work of separation": {"bar": "missed, with an error in a change of 1.18 J/m², against a bar of 0.45 and 1.44 for predicting no change", "least_change_taken_as_resolved": "1.45 J/m²"}, "contact potential": {"bar": "missed, with an error in a change of 0.41 eV, against a bar of 0.30 and 0.82 for predicting no change", "least_change_taken_as_resolved": "0.45 eV"}}}, "warnings": ["Nothing tests how far the two crystals would react in time, or whether this interface could be grown. Other faces, endings or oxygen contents can give very different values."], "substrate": {"formula": "Ru", "space_group": "P6_3/mmc", "lattice_lengths_A": [2.699, 2.699, 4.267], "face": "(10-11)", "cells_in_the_ending": 1, "outer_planes_before_relaxing": "Ru, Ru at 0.3 Å, Ru at 2.1 Å, Ru at 2.4 Å", "bare_work_function_eV": 5.05}, "film": {"formula": "YZn", "space_group": "Pm-3m", "lattice_lengths_A": [3.553, 3.553, 3.553], "face": "(100)", "cells_in_the_ending": 1, "outer_planes_before_relaxing": "Zn, Y at 1.8 Å", "on_the_relaxed_bare_face": "each element's outermost atom lies at a depth of 0.0 Å for Zn and 1.6 Å for Y", "note": "The lattice lengths are the unstrained crystal's, and the bare levels the strained film's.", "bare_work_function_eV": 4.37}, "fit": "3 cells of YZn(100) on 3 of Ru(10-11), with [011] along [2-1-1-3], in 39.4 Å² and 60 atoms; the film is strained by +4.9% and −0.8% in the plane and −1.8% along its normal", "values": {"work_of_separation_J_per_m2": 4.21, "shortest_distance_across_A": 2.44, "contact_potential_eV": -0.67}, "standard_errors": {}, "definitions": {"work_of_separation_J_per_m2": "The energy to part the interface into two relaxed slabs, with the film still strained.", "shortest_distance_across_A": "The shortest distance between an atom of the substrate and one of the film.", "contact_potential_eV": "The film's work function less the substrate's, on the bare faces that join."}, "search": ["the learned potential PET-MAD, with D3's dispersion, relaxed 32 placings of 2 pairs of endings, and has a work of separation of 4.14 J/m² for this one", "Ru ends, before relaxing and in one cell of its face, in Ru, Ru at 0.3 Å, Ru at 2.1 Å, Ru at 2.4 Å", "YZn ends, before relaxing and in one cell of its face, in Zn, Y at 1.8 Å"], "other_endings": ["in the same DFT with YZn ending in Y, Zn at 1.8 Å, which ranks 0.40 J/m² behind: contact potential −1.92 eV and work of separation 3.82 J/m², with a bare work function of 3.12 eV for YZn and Y–Ru nearest across (its joined cell's furthest atom, of Zn, moved 0.16 Å)"], "bonding": "shortest distance across 2.44 Å (Zn–Ru, the film's atom first); contacts within 1.17 times their covalent radii and 0.7 Å of both atoms' shortest: Zn–Ru 27.9 per nm² at 2.44–2.87 Å, Y–Ru 2.5 per nm² at 3.06 Å", "structure": {"cell_A": [[1.35, 4.865, 0.0], [-8.097, 0.0, 0.0], [0.0, 0.0, 38.4]], "symbols": "Ru Ru Ru Ru Ru Ru Ru Ru Ru Ru Ru Ru Ru Ru Ru Ru Ru Ru Ru Ru Ru Ru Ru Ru Ru Ru Ru Ru Ru Ru Ru Ru Ru Ru Ru Ru Y Zn Y Zn Y Zn Y Zn Y Zn Y Zn Y Zn Y Zn Y Zn Y Zn Y Zn Y Zn", "substrate_atoms": 36, "positions_from_the_learned_potential_A": [[-5.4, 4.69, 7.4], [-4.05, 2.47, 7.68], [-5.4, 0.92, 9.35], [-5.4, 3.54, 9.66], [-4.05, 2.06, 11.41], [-4.05, 4.68, 11.74], [-5.4, 3.18, 13.44], [-4.05, 0.93, 13.77], [-4.04, 4.32, 15.48], [-5.39, 2.08, 15.84], [-4.04, 0.56, 17.51], [-3.99, 3.17, 17.85], [-2.7, 4.69, 7.4], [-1.35, 2.47, 7.68], [-2.7, 0.92, 9.35], [-2.7, 3.54, 9.66], [-1.35, 2.06, 11.41], [-1.35, 4.68, 11.74], [-2.7, 3.17, 13.43], [-1.35, 0.92, 13.77], [-1.36, 4.3, 15.49], [-2.7, 2.06, 15.84], [-1.39, 0.47, 17.49], [-1.32, 3.06, 17.85], [-0.0, 4.69, 7.4], [-6.75, 2.47, 7.68], [-0.0, 0.92, 9.35], [-0.0, 3.54, 9.66], [-6.75, 2.06, 11.41], [-6.75, 4.68, 11.74], [-0.0, 3.16, 13.44], [-6.75, 0.93, 13.77], [-6.75, 4.32, 15.49], [0.01, 2.05, 15.84], [-6.71, 0.5, 17.49], [-6.75, 3.17, 17.85], [-2.93, 1.64, 31.0], [-2.25, 4.07, 29.42], [-2.93, 1.64, 27.61], [-2.25, 4.07, 25.88], [-2.93, 1.64, 24.14], [-2.31, 4.16, 22.37], [-2.73, 1.73, 20.49], [-2.43, 4.28, 19.67], [0.22, 3.26, 31.0], [-0.45, 0.83, 29.42], [0.22, 3.26, 27.61], [-0.45, 0.83, 25.88], [0.22, 3.26, 24.14], [-0.37, 0.99, 22.37], [0.19, 3.57, 20.67], [-0.06, 1.23, 19.4], [-6.08, 0.02, 31.0], [-5.4, 2.45, 29.42], [-6.08, 0.02, 27.61], [-5.4, 2.45, 25.88], [-6.08, 0.02, 24.14], [-5.41, 2.19, 22.33], [-4.91, 4.5, 20.71], [-5.42, 1.9, 19.49]], "relaxed_positions_A": [[-5.4, 4.69, 7.4], [-4.05, 2.47, 7.68], [-5.4, 0.92, 9.35], [-5.4, 3.54, 9.66], [-4.05, 2.06, 11.41], [-4.05, 4.68, 11.74], [-5.39, 3.19, 13.45], [-4.05, 0.93, 13.78], [-4.04, 4.33, 15.5], [-5.4, 2.08, 15.84], [-4.05, 0.59, 17.52], [-4.0, 3.21, 17.85], [-2.7, 4.69, 7.4], [-1.35, 2.47, 7.68], [-2.7, 0.92, 9.35], [-2.7, 3.54, 9.66], [-1.35, 2.06, 11.41], [-1.35, 4.68, 11.74], [-2.7, 3.18, 13.45], [-1.35, 0.92, 13.78], [-1.36, 4.32, 15.51], [-2.7, 2.06, 15.85], [-1.4, 0.5, 17.51], [-1.32, 3.1, 17.83], [-0.0, 4.69, 7.4], [-6.75, 2.47, 7.68], [-0.0, 0.92, 9.35], [-0.0, 3.54, 9.66], [-6.75, 2.06, 11.41], [-6.75, 4.68, 11.74], [0.0, 3.18, 13.45], [-6.75, 0.93, 13.78], [-6.75, 4.33, 15.5], [0.01, 2.06, 15.84], [-6.71, 0.54, 17.51], [-6.76, 3.22, 17.83], [-2.91, 1.66, 31.05], [-2.24, 4.1, 29.46], [-2.91, 1.67, 27.65], [-2.24, 4.1, 25.92], [-2.92, 1.67, 24.18], [-2.28, 4.2, 22.36], [-2.73, 1.75, 20.53], [-2.43, 4.3, 19.66], [0.23, 3.28, 31.05], [-0.44, 0.86, 29.46], [0.24, 3.29, 27.65], [-0.44, 0.86, 25.92], [0.23, 3.29, 24.18], [-0.34, 1.02, 22.39], [0.21, 3.61, 20.65], [-0.07, 1.26, 19.4], [-6.06, 0.04, 31.05], [-5.39, 2.48, 29.46], [-6.06, 0.05, 27.65], [-5.39, 2.48, 25.92], [-6.06, 0.05, 24.18], [-5.45, 2.2, 22.32], [-4.89, 4.54, 20.74], [-5.42, 1.92, 19.47]], "largest_force_eV_per_A": 0.021}, "run_times": ["structure search with the learned potential PET-MAD and D3 (60 atoms): 127 s on 16 vCPUs (AMD EPYC).", "r²SCAN+rVV10 relaxation of a slab in our DFT code, 5 runs (24 to 60 atoms): 37 to 237 s each on 16 vCPUs (AMD EPYC, Intel Xeon).", "r²SCAN+rVV10 single point of a slab in our DFT code, 5 runs (24 to 60 atoms): 25 to 150 s each on 16 vCPUs (AMD EPYC)."]}